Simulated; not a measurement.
{"material": "amorphous In₉₁Sn₉ oxide", "family": "amorphous oxide semiconductors", "design": {"base": "In", "second": "Sn", "second_percent": 9, "third": null, "third_percent": 0, "fourth": null, "fourth_percent": 0}, "nominal_atomic_percent": {"In": 35.76, "O": 60.71, "Sn": 3.54}, "method": "One cell of this glass, which learned potentials quenched from the melt and DFT then relaxed. One cell's values scatter about the glass's. Springs kept the hot anions from pairing. So fast a quench leaves more disorder than a real glass has, and the composition may really crystallise or unmix. VASP then calculated the cells in r²SCAN+rVV10 at one k-point, without spin. A cell counts as relaxed if no force is over 0.15 eV/Å. A learned potential proposes how the ions follow a strain or a field, and directions in which it slides are pinned. That can leave one cell's modulus a fifth too high. The moduli are Voigt's averages, an upper bound. Neighbours are counted within 1.32 times the cation's usual distance to its three nearest anions, and their means are over the cations. The mean bond length averages each kind of bond's median. The formation energy is from the elements' crystals and molecules, whose runs had their own cutoff and k-meshes, with no correction. The electrons' responses are plain r²SCAN's. ε∞ is from our DFT code, by perturbation theory on a 3×3×3 mesh, with the cells as VASP had relaxed them. The ions' part of κ is VASP's, with Born charges from a finite field at one k-point. The spectrum is VASP's, of independent electrons on a 3×3×3 mesh, with the empty bands raised by HSE06's shift. Tauc's line is fitted where α is 30,000 to 200,000 per cm, and no gap is given where it ends well below the cells' lowest transitions. The index is at 633 nm, from our DFT code's ε∞, with that spectrum's dispersion.", "check_against_measurements": {"summary": "Against measurements on dense films and bulk glasses of oxides and oxynitrides, this method's mean error, and its root-mean-square error in a change, were: density 1% low and 5% (45 cases); Young's modulus 18% low and 21% (29 cases); index 1% high and 3% (34 cases); dielectric constant κ 3% low and 37% (76 cases); Tauc gap 13% low and 23% (31 cases, and 1 with no value). Over amorphous materials of all sorts, they were 1% high and 2% for 50 bond lengths, and 1% high and 13% for 53 coordination numbers. No formation energy or thermal conductivity was compared. Those cases had ε∞ from VASP's finite field at one k-point, so the index and κ with our DFT code's ε∞ haven't been compared with measurements.", "properties": {"density": {"bar": "met", "least_change_taken_as_resolved": "12%"}, "Young's modulus": {"bar": "missed, with an error in a change of 21% (23% among films), against a bar of 11% and 64% for predicting no change", "least_change_taken_as_resolved": "26%"}, "refractive index": {"bar": "missed, with an error in a change of 4.1% among films, against a bar of 3.5% and 19% for predicting no change", "least_change_taken_as_resolved": "7%"}, "dielectric constant κ": {"bar": "missed, with an error in a change of 37% (45% among films), against a bar of 15% and 90% for predicting no change", "least_change_taken_as_resolved": "57%"}, "mean bond length": {"bar": "missed, with an error in a change of 2.7% among films, against a bar of 2% and 22% for predicting no change", "least_change_taken_as_resolved": "4%"}, "mean coordination number": {"bar": "missed, with an error in a change of 13% (15% among films), against a bar of 10% and 69% for predicting no change", "least_change_taken_as_resolved": "17%"}}}, "atoms_in_the_cell": {"In": 36, "O": 62, "Sn": 4}, "density_g_per_cm3": 6.941, "youngs_modulus_gpa": 120.404, "mean_coordination": 5.725, "mean_bond_length_angstrom": 2.15, "formation_energy_ev_per_atom": -1.782, "static_dielectric_constant": 15.128, "refractive_index": 2.216, "bulk_modulus_gpa": 102.434, "shear_modulus_gpa": 46.164, "electronic_dielectric_constant": 4.564, "hse06_gap_between_levels_at_gamma_ev": 2.046, "failures": [], "structure_from_the_learned_potential": {"cubic_cell_side_angstrom": 11.065, "positions_angstrom": {"In": [[7.522, 4.358, 3.562], [1.091, 6.914, 6.803], [1.22, 10.032, 4.456], [7.902, 0.979, 10.037], [6.38, 6.795, 5.185], [9.151, 6.491, 7.543], [4.067, 4.213, 3.27], [2.976, 6.995, 3.895], [3.863, 9.477, 6.602], [3.703, 3.902, 6.883], [0.655, 4.491, 4.767], [10.206, 9.793, 7.097], [9.802, 1.673, 4.871], [6.866, 9.172, 7.709], [2.6, 2.102, 10.162], [1.494, 1.246, 7.041], [4.297, 6.64, 8.287], [4.888, 9.788, 10.371], [10.189, 3.218, 7.872], [9.802, 7.288, 4.391], [1.689, 9.53, 1.275], [1.677, 1.678, 2.19], [3.618, 6.852, 0.719], [5.153, 0.966, 7.968], [1.649, 5.097, 9.779], [7.06, 3.475, 7.055], [10.957, 0.479, 10.025], [1.872, 9.185, 9.179], [9.601, 8.523, 10.181], [4.355, 9.819, 3.006], [9.599, 10.362, 2.277], [7.206, 10.413, 4.716], [9.303, 2.27, 1.798], [6.961, 6.904, 10.425], [4.194, 1.516, 4.773], [5.481, 3.868, 9.942]], "O": [[0.001, 0.191, 5.696], [3.328, 2.235, 8.185], [10.741, 7.896, 8.213], [5.013, 10.73, 1.144], [2.867, 0.279, 5.814], [5.333, 2.354, 6.328], [0.108, 6.053, 3.286], [8.233, 7.419, 5.926], [7.072, 4.831, 10.793], [7.303, 1.803, 0.882], [2.164, 5.862, 5.354], [5.66, 10.545, 6.421], [2.846, 5.527, 2.235], [7.894, 6.389, 3.277], [5.35, 7.79, 6.749], [9.314, 10.517, 9.143], [2.695, 8.014, 7.687], [4.834, 6.036, 4.033], [3.744, 10.468, 8.638], [2.459, 5.353, 7.905], [10.032, 4.135, 0.987], [1.725, 3.64, 0.218], [0.175, 8.482, 5.558], [10.862, 1.119, 2.902], [8.426, 0.608, 3.6], [0.402, 2.901, 6.129], [5.554, 0.466, 3.616], [3.153, 3.354, 4.999], [8.672, 8.94, 3.585], [1.683, 0.643, 0.278], [8.278, 10.14, 6.483], [6.435, 10.703, 9.256], [10.765, 4.923, 9.04], [3.112, 8.917, 4.75], [5.93, 3.424, 2.674], [8.342, 9.058, 0.877], [3.069, 8.759, 10.813], [2.452, 10.852, 2.888], [3.699, 2.17, 2.63], [9.271, 3.344, 3.619], [8.773, 2.316, 6.61], [9.245, 2.606, 9.765], [5.301, 4.775, 7.938], [5.837, 7.468, 1.062], [0.847, 10.592, 8.139], [1.302, 6.439, 0.271], [0.738, 2.07, 8.88], [6.931, 4.772, 5.466], [8.352, 4.733, 8.263], [0.363, 9.411, 10.689], [0.234, 9.22, 2.72], [4.551, 2.319, 10.985], [8.039, 7.858, 8.803], [4.001, 5.543, 10.221], [3.175, 8.241, 2.224], [6.058, 8.76, 3.77], [9.052, 6.575, 10.839], [9.601, 0.588, 0.564], [1.141, 3.553, 2.963], [6.521, 2.341, 8.846], [5.453, 7.99, 9.422], [10.498, 5.759, 6.045]], "Sn": [[0.775, 5.025, 1.642], [5.478, 1.617, 1.68], [7.328, 8.045, 2.301], [9.093, 4.601, 10.3]]}}, "structure_relaxed_by_dft": {"cubic_cell_side_angstrom": 11.024, "positions_angstrom": {"In": [[7.566, 4.391, 3.603], [1.079, 6.828, 6.744], [1.284, 10.027, 4.46], [7.858, 0.968, 9.975], [6.311, 6.841, 5.252], [9.028, 6.498, 7.524], [4.103, 4.205, 3.218], [2.896, 6.933, 3.83], [3.833, 9.433, 6.624], [3.66, 3.929, 6.748], [0.458, 4.46, 4.675], [10.206, 9.802, 7.064], [9.798, 1.663, 4.885], [6.994, 9.216, 7.539], [2.639, 1.997, 10.085], [1.548, 1.228, 7.045], [4.238, 6.579, 8.292], [4.765, 9.791, 10.228], [10.178, 3.209, 7.846], [9.804, 7.354, 4.364], [1.685, 9.535, 1.276], [1.698, 1.72, 2.136], [3.679, 6.873, 0.596], [5.184, 0.971, 7.847], [1.675, 4.938, 9.719], [7.038, 3.494, 7.016], [10.917, 0.47, 9.993], [1.5, 8.819, 9.202], [9.392, 8.536, 10.195], [4.357, 9.738, 2.979], [9.614, 10.349, 2.257], [7.2, 10.46, 4.645], [9.268, 2.277, 1.843], [6.875, 6.794, 10.475], [4.195, 1.48, 4.701], [5.437, 3.804, 9.854]], "O": [[0.068, 0.221, 5.706], [3.343, 2.287, 8.1], [10.686, 7.861, 8.235], [5.02, 10.626, 1.094], [2.876, 0.254, 5.774], [5.376, 2.356, 6.215], [0.146, 6.111, 3.21], [8.122, 7.635, 6.022], [7.029, 4.724, 10.763], [7.294, 1.801, 0.851], [2.067, 5.756, 5.269], [5.667, 10.493, 6.291], [2.916, 5.515, 2.138], [8.003, 6.416, 3.34], [5.333, 7.807, 6.895], [9.25, 10.47, 9.086], [2.639, 7.964, 7.688], [4.751, 5.981, 4.199], [3.767, 10.544, 8.515], [2.411, 5.321, 7.827], [10.001, 4.127, 1.006], [1.706, 3.51, 0.237], [0.2, 8.478, 5.575], [10.876, 1.125, 2.919], [8.408, 0.729, 3.519], [0.435, 2.916, 6.123], [5.564, 0.45, 3.532], [3.159, 3.286, 4.898], [8.651, 9.003, 3.599], [1.687, 0.589, 0.279], [8.342, 10.355, 6.396], [6.432, 10.591, 9.171], [10.729, 4.902, 9.014], [3.12, 8.831, 4.746], [5.996, 3.398, 2.726], [8.228, 9.08, 0.916], [2.917, 8.793, 10.711], [2.496, 10.843, 2.888], [3.733, 2.182, 2.533], [9.374, 3.427, 3.693], [8.757, 2.362, 6.571], [9.236, 2.576, 9.714], [5.268, 4.758, 7.845], [5.866, 7.188, 1.264], [0.883, 10.505, 8.181], [1.333, 6.395, 0.164], [0.767, 2.051, 8.853], [7.074, 4.897, 5.515], [8.294, 4.743, 8.273], [0.19, 9.356, 10.776], [0.262, 9.186, 2.763], [4.577, 2.198, 10.879], [7.857, 7.824, 8.83], [3.906, 5.341, 10.174], [3.174, 8.2, 2.166], [6.047, 8.711, 3.81], [8.977, 6.545, 10.841], [9.584, 0.608, 0.572], [1.177, 3.578, 2.932], [6.524, 2.311, 8.774], [5.141, 7.742, 9.788], [10.345, 5.814, 5.972]], "Sn": [[0.827, 5.033, 1.599], [5.49, 1.572, 1.646], [7.316, 8.014, 2.35], [9.06, 4.568, 10.278]]}}, "run_times": ["melt and quench on the learned potential PET-MAD-S 1.6, 3 runs (102 atoms): 4,280 to 5,942 s each on 16 vCPUs (AMD EPYC, Intel Xeon).", "r²SCAN response to a field in our DFT code, 4 runs (99 to 102 atoms): 28 to 35 s each on one H100."]}